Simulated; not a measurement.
{"formula": "V4Ge2C", "space_group": "Pbam", "property": "Bader charges", "method": {"name": "r²SCAN, with Bader's analysis of the density", "program": "our DFT code", "known_error": "In our tests on over 100 crystals, our DFT code's and VASP's mean charges of an element differed by 0.01 e in the median, and by about 0.3 e at most, in perchlorates, where our DFT code's match a calculation with all the electrons."}, "notes": ["Sites are numbered by element in the order of the structure's list, and are given only where an element's atoms differ by 0.05 e or more.", "A Bader charge is not an oxidation state: in a salt it's usually smaller, and in an alloy it also counts how the atoms share the space.", "Our own script averages the atoms' charges, and gives any maximum of the density on a bond between two like atoms of a non-metal or metalloid to those atoms.", "Electrons between the atoms, as in an electride, count as an atom's unless the density has a maximum there."], "structure": {"cell": {"a": 6.539, "b": 9.124, "c": 3.006}, "sites": [["V", "4g", 0.1759, 0.0794, 0], ["V", "4h", 0.1367, 0.8024, 0.5], ["Ge", "4g", 0.0662, 0.3629, 0], ["C", "2b", 0, 0, 0.5]], "relaxed_in": "r²SCAN", "starting_structure": "a calculated one from the Alexandria database"}, "values": {"mean_charges_e": {"V": 0.98, "Ge": -1.01, "C": -1.88}, "charges_of_unlike_sites_e": {"V1": 1.04, "V2": 0.91}, "mean_basin_volumes_Å3": {"V": 10.4, "Ge": 18.4, "C": 11.1}}, "ground_state": {"method": "r²SCAN", "program": "our DFT code", "energy_above_hull_meV_per_atom": 47, "magnetic_order": "none"}, "run_times": {"this_property": ["Our DFT code, r²SCAN single point with Bader charges (14 atoms, 480 k-points): 17 s on 16 vCPUs (AMD EPYC)."]}}